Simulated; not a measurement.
{"formula": "CuPdAsO6", "space_group": "P-31c", "property": "electric field gradients and quadrupole couplings", "method": {"name": "r²SCAN", "program": "dft", "known_error": "In our tests on 74 crystals, none a known magnet or with a U, 83 quadrupole couplings lay typically 10% from the measured ones, but small ones can be far off, and in four salts with nearly degenerate d orbitals Fe's Mössbauer splittings were mostly 1.6 to 3 times too large."}, "notes": ["The gradients are for atoms at rest. Vzz is the tensor's principal value of largest size. A coupling is the size of eQVzz/h, for the isotope's tabulated quadrupole moment Q (Stone, IAEA, INDC(NDS)-0833, 2021).", "The gradients are those of the magnetic state, whose order, uneven filling of the orbitals or slight distortion can give a site a gradient or an asymmetry that the structure's symmetry forbids. Where it makes a site's atoms differ, the largest is given. An NQR line leaves out the hyperfine field of that order, which would split it.", "The remaining notes are on the crystal's structure and ground state.", "r²SCAN binds monovalent Cu in oxides too weakly against divalent Cu and the metal, by about 0.1 eV for each Cu atom in our test against measurement. So it makes Cu₂O unstable against CuO and Cu, though the real one is stable.", "Without a U, r²SCAN can turn an insulating oxide or halide with moments into a metal.", "r²SCAN can give a metal moments that are too large, or that the real one lacks, and can choose the wrong order."], "caution": "Some of these results are doubtful; see the notes after them.", "structure": {"cell": {"a": 4.915, "c": 8.558}, "sites": [["Cu", "2b", 0, 0, 0], ["Pd", "2c", "1/3", "2/3", 0.25], ["As", "2d", "2/3", "1/3", 0.25], ["O", "12i", 0.0207, 0.3612, 0.6293]], "relaxed_in": "r²SCAN", "starting_structure": "a calculated one from the Alexandria database"}, "values": {"sites": {"Cu": {"Vzz_1e21_V_per_m2": 0.97, "asymmetry": 0.0, "Vzz_axis": "along c", "isotope": "63Cu", "quadrupole_coupling_size_MHz": 5.14, "highest_NQR_line_MHz": 2.57}, "Pd": {"Vzz_1e21_V_per_m2": null}, "As": {"Vzz_1e21_V_per_m2": 2.21, "asymmetry": 0.0, "isotope": "75As", "quadrupole_coupling_size_MHz": 16.6, "highest_NQR_line_MHz": 8.3}, "O": {"Vzz_1e21_V_per_m2": -14.2, "asymmetry": 0.05, "isotope": "17O", "quadrupole_coupling_size_MHz": 8.79, "highest_NQR_line_MHz": 2.64}}}, "ground_state": {"method": "r²SCAN", "program": "dft", "energy_above_hull_meV_per_atom": 81, "magnetic_order": "ferromagnetic"}, "notes_on_the_results": {"notes": ["In 10²¹ V/m², Vzz comes out as −2.75 (asymmetry 0.00) at Pd. That isn't given as a value, since it's what is left of large parts that cancel, on which our codes have disagreed.", "By Löwdin's projections, Cu's d orbitals hold 9.07 electrons, and dxy + dx²−y² − (dxz + dyz)/2 − dz² is +0.01, with z along the axis of Vzz. These counts move charge from anions to cations, so they compare only between sites with like neighbours, and to about 0.03 electron. A positive imbalance makes Vzz more positive, but uneven p orbitals, which aren't counted, often outweigh it.", "At As and O, a coarser mesh of k-points may change the gradient by up to a quarter, or by 0.04 × 10²¹ V/m² where it is small."]}, "run_times": {"this_property": ["r²SCAN single point with electric field gradients, 2 runs (18 atoms, spin-polarised): 30 s (600 k-points) and 61 s (1,296 k-points) on 16 vCPUs (AMD EPYC).", "r²SCAN single point (18 atoms, 600 k-points, spin-polarised): 33 s on 16 vCPUs (AMD EPYC).", "Together these used 33 vCPU-minutes."]}}